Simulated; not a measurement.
{"formula": "TlCuCrCl6", "space_group": "C2", "property": "relaxed structure and formation energy", "method": {"name": "r²SCAN+U+rVV10 (U = 1 eV on Cr)", "program": "our DFT code", "known_error": "On oxides and halides with a U in our tests, it missed measured formation enthalpies by 0.03 eV per atom and volumes by 2% on average. Its competing phases and elements may have used any of our builds. Put on one zero, their energies agreed within 0.13 meV per atom in nine of ten, but about one magnetic run in fifty ended in another state."}, "notes": ["A learned potential took the relaxation's first steps, and DFT finished it. No distortion of lower symmetry was looked for, except any that an order of spins or orbitals brings, so the crystal may be unstable against one.", "The values with spin–orbit coupling rest on a further run, with no atom moved and the spins started along c. All the others leave it out. In our tests on six compounds, our DFT code and VASP differed by 0.01 eV per atom on average in the coupling's effect on the formation energy.", "The hull is built from a list of measured and predicted phases of these elements, in the same method. Most of those were relaxed by a learned potential and then loosely by DFT, which in a few left the potential's cell as it was.", "The energies of the metals with a U, and of O₂, F₂ and Cl₂, each have a shift that is fitted to measured formation enthalpies.", "A label such as Cl1 counts that element's sites, in the structure's order.", "The formation energy is relative to hcp Tl, fcc Cu, Cr's fitted energy and Cl₂'s fitted energy.", "Our list of phases has no other structure of this formula, so none was compared.", "r²SCAN binds monovalent Cu in halides too weakly against divalent Cu and the metal, by 0.3 to 0.5 eV for each Cu atom in our tests against measurement. So it makes the real CuCl, CuBr and CuI unstable, and halides with less Cu too stable.", "Its gap is called direct or indirect in the zone of the magnetic cell, which is twice as large as the crystal's primitive cell and folds its bands.", "r²SCAN+U+rVV10 can choose the wrong magnetic order, or give one to a crystal that really has none."], "caution": "Some of these results are doubtful; see the notes after them.", "values": {"formation_energy_eV_per_atom": -1.102, "energy_above_hull_meV_per_atom": 54, "band_gap_eV": 0.77, "gap_is_direct": false, "least_direct_gap_eV": 0.83, "density_g_per_cm3": 3.82, "volume_Å3_per_atom": 25.74, "magnetic_order": "antiferromagnetic", "kind_of_order_is_decided_in_this_method": true, "net_moment_μB_per_formula_unit": 0.0, "formation_energy_with_spin_orbit_eV_per_atom": -1.082, "band_gap_with_spin_orbit_eV": 0.76, "dimensions_of_bonding": 3, "is_polar": true, "nearest_neighbours_Å": {"Cu–Cl": 2.3, "Cr–Cl": 2.32, "Tl–Cl": 3.09}, "neighbours": {"Tl": "6 Cl (2 at 3.09, 2 at 3.12 and 2 at 3.16 Å) [TlCl₆ octahedron, angles 75 to 114°]", "Cu": "6 Cl (2 at 2.30, 2 at 2.31 and 2 at 2.71 Å) [CuCl₆ octahedron, uneven bonds, angles 79 to 97°]", "Cr": "6 Cl (2 at 2.32, 2 at 2.37 and 2 at 2.38 Å) [CrCl₆ octahedron, angles 82 to 100°]", "Cl1": "1 Cu at 2.30 Å, 1 Cr at 2.38 Å (Cu–Cl–Cr 97°) and 1 Tl at 3.12 Å", "Cl2": "1 Cr at 2.32 Å, 1 Cu at 2.71 Å (Cr–Cl–Cu 92°) and 1 Tl at 3.09 Å", "Cl3": "1 Cu at 2.31 Å, 1 Cr at 2.37 Å (Cu–Cl–Cr 101°) and 1 Tl at 3.16 Å"}, "shortest_distances_of_other_pairs_Å": {"Cu–Cr": 3.5}, "lowest_mixture_of_other_formulas": [{"formula": "Tl3Cr2Cl9", "space_group": "P6_3/mmc", "share_of_atoms": 0.518, "formation_energy_eV_per_atom": -1.353, "structure_is_from": "Alexandria"}, {"formula": "CuCl2", "space_group": "C2/m", "share_of_atoms": 0.333, "formation_energy_eV_per_atom": -0.73, "structure_is_from": "the Materials Project"}, {"formula": "CrCl3", "space_group": "R-3", "share_of_atoms": 0.148, "formation_energy_eV_per_atom": -1.428, "structure_is_from": "the Materials Project"}], "energy_above_that_mixture_meV_per_atom": 54}, "structure": {"cell": {"a": 6.417, "b": 10.386, "c": 6.961, "beta": 92.99}, "sites": [["Tl", "2a", 0, 0, 0], ["Cu", "2b", 0, 0.3196, 0.5], ["Cr", "2b", 0, 0.6567, 0.5], ["Cl", "4c", 0.1252, 0.4831, 0.6977], ["Cl", "4c", 0.1613, 0.8003, 0.7147], ["Cl", "4c", 0.1912, 0.1656, 0.6723]], "relaxed_in": "r²SCAN+U+rVV10 (U = 1 eV on Cr)", "before_relaxation": {"source": "a calculated one from the Alexandria database", "space_group": "P312", "cell": {"a": 6.286, "c": 7.129}, "sites": [["Tl", "1a", 0, 0, 0], ["Cu", "1d", "1/3", "2/3", 0.5], ["Cr", "1f", "2/3", "1/3", 0.5], ["Cl", "6l", 0.3753, 0.0124, 0.3111]]}}, "notes_on_the_results": {"notes": ["The crystal's relaxation began in space group P312 with 9 atoms in the primitive cell, and didn't keep that symmetry.", "Through its 6 Cl, Tl shares corners with 6 Cu and 6 Cr. Through its 6 Cl, Cu shares edges with 3 Cr, and corners with 6 Tl. Through its 6 Cl, Cr shares edges with 3 Cu, and corners with 6 Tl.", "Occupations of the d shells' natural orbitals, out of 1 for each spin, with U = 1 eV on Cr: Cr, majority 0.98 × 3, 0.38, 0.37 and minority 0.26, 0.25, 0.09, 0.08 × 2.", "The crystal has moments on Cu, which has no U, and in our tests on such compounds the gap in r²SCAN+U+rVV10 was typically a third of HSE06's."]}, "run_times": {"relaxation_and_ground_state": ["The learned potential PET-OMat, first guess at the structure, which DFT may not use (9 atoms): 11 s on 4 vCPUs (AMD EPYC).", "Our DFT code, r²SCAN+U+rVV10 single point, 11 runs (9 atoms): from 22 s (60 k-points, light settings) to 58 s (4×4×4 k-mesh, spin-polarised) on 4 vCPUs (Intel Xeon), summing to 6.4 min.", "Our DFT code, r²SCAN+U+rVV10 single point, 11 runs (spin-polarised): from 10 s (18 atoms, 32 k-points, light settings) to 39 s (9 atoms, 192 k-points) on 16 vCPUs (Intel Xeon), summing to 3.7 min.", "Our DFT code, r²SCAN+U+rVV10 search for the lowest filling of the orbitals (9 atoms, 12 k-points, spin-polarised, light settings): 40 s on 4 vCPUs (Intel Xeon).", "Our DFT code, r²SCAN+U+rVV10 relaxation, 8 runs (spin-polarised): from 16 s (9 atoms, 80 k-points, 2 steps) to 73 s (9 atoms, 192 k-points, 8 steps) on 16 vCPUs (Intel Xeon), summing to 5.5 min.", "Our DFT code, r²SCAN+U+rVV10 single point with band energies, 4 runs (18 atoms, spin-polarised): from 21 s (32 k-points, bands at 12 k-points) to 82 s (96 k-points, bands at 104 k-points) on 16 vCPUs (Intel Xeon), summing to 3.2 min.", "Our DFT code, r²SCAN+U+rVV10+SOC single point with band energies (18 atoms, 32 k-points, bands at 12 k-points): 36 s on 16 vCPUs (Intel Xeon).", "Together these used 4.0 vCPU-hours."]}}